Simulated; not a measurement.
{"formula": "Ba3U4O12", "space_group": "C2/m", "property": "altermagnetism and spin splitting", "method": {"name": "r²SCAN+U (U = 1 eV on uranium)", "program": "dft", "known_error": "Its classing of a given order agreed with a second analysis for all 137 antiferromagnets in our tests, so it is as sure as the calculated order and structure."}, "notes": ["The values leave out spin–orbit coupling.", "The remaining notes are on the crystal's structure and ground state.", "The moments on uranium are the spins alone, without the orbital moment, which opposes the spin and is usually as large or larger. The real moments on uranium, and their order, may be quite different, or they may vanish.", "In our tests on UO₂, CeO₂ and CeF₃, the gap in r²SCAN+U was about 1 to 3 eV too narrow (against the measured gaps in Chen and Kaltsoyannis, J. Phys. Chem. C 126, 11426, 2022; Lukens et al., Chemical Science, 2023; and Itoh et al., Journal of Luminescence, 2009).", "With spin–orbit coupling a gap in r²SCAN+U is usually too narrow, so it needn't be nearer the real one than the gap without.", "r²SCAN+U can choose the wrong magnetic order, or give one to a crystal that really has none.", "With a U, an order of the f orbitals can distort a crystal far more than it really does."], "caution": "The crystal's structure or ground state is in some doubt; see the notes after the results.", "structure": {"cell": {"a": 12.293, "b": 8.741, "c": 8.76, "beta": 134.49}, "sites": [["Ba", "2a", 0, 0, 0], ["Ba", "2b", 0, 0.5, 0], ["Ba", "2c", 0, 0, 0.5], ["U", "4e", 0.25, 0.25, 0], ["U", "4f", 0.25, 0.25, 0.5], ["O", "4i", 0.2586, 0, 0.5415], ["O", "4i", 0.268, 0, 0.9891], ["O", "8j", 0.009, 0.2146, 0.7467], ["O", "8j", 0.2154, 0.2388, 0.2087]], "relaxed_in": "r²SCAN+U (U = 1 eV on uranium)", "starting_structure": "a calculated one from the Alexandria database"}, "values": {"is_altermagnet": false, "largest_spin_moment_within_a_sphere_μB": 1.63, "best_other_order_less_best_altermagnet_meV_per_magnetic_atom": -1.2}, "ground_state": {"method": "r²SCAN+U", "program": "dft", "energy_above_hull_meV_per_atom": 46, "magnetic_order": "antiferromagnetic"}, "notes_on_the_results": {"notes": ["In the calculated order, spins are opposed in all of the U1–U1 pairs at 4.37 Å and in all of the U2–U2 pairs at 4.37 Å. An element's sites are numbered as they come in the structure. The real crystal's pattern can be another.", "It isn't an altermagnet, since a translation takes one spin's atoms to the other's, which makes the two spins' bands the same at every k-point. Of the orders that were searched, the best altermagnet lies 1.2 meV per U higher. That compares the best order of each sort on the structure and k-points of the search's rougher runs, and so leaves out what each gains by relaxing.", "The remaining notes are on the crystal's structure and ground state.", "The crystal's relaxation began in space group Im-3 with 19 atoms in the primitive cell, and didn't keep that symmetry.", "The ground state's band edges weren't searched for again with spin–orbit coupling, so its gap with that may be too wide."]}}